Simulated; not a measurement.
{"formula": "ZnGeN2", "space_group": "Pna2_1", "property": "relaxed structure and ground state", "method": {"name": "r²SCAN0", "program": "dft", "in_general": "The crystal is relaxed with density functional theory in a plane-wave PAW code, using r²SCAN0, a hybrid of r²SCAN with a quarter of exact exchange, with spin. DFT starts from a learned potential's guess (PET-MAD or PET-OMat) where that lies near the starting structure, and from the starting structure too where the guess goes far. A few collinear magnetic orders are tried wherever a moment survives, and the relaxation keeps the starting symmetry unless such an order lowers it. All this is at 0 K, for perfectly ordered crystals, without zero-point energy, spin–orbit coupling, a Hubbard U or long-range dispersion forces. Here r²SCAN relaxes each crystal first and searches its magnetic orders. r²SCAN0 then relaxes it again on a coarser k-mesh, and its energy is corrected to the usual mesh by the change that r²SCAN shows between the two. In HSE06, where we tested it, that leaves an error of about 2 meV per atom in an insulator, and up to 20 in a metal. Where both functionals give a crystal no moments and a gap of over 0.15 eV, and r²SCAN shows that the coarser mesh displaces its structure, that is corrected in the same way."}, "structure": {"cell": {"a": 5.419, "b": 6.401, "c": 5.152}, "sites": [["Zn", "4a", 0.0836, 0.1244, 0], ["Ge", "4a", 0.0764, 0.6256, 0.0014], ["N", "4a", 0.0651, 0.6089, 0.3594], ["N", "4a", 0.0988, 0.1415, 0.395]], "relaxed_in": "r²SCAN0", "starting_structure": "a measured one from the Crystallography Open Database", "before_relaxation": {"space_group": "Pna2_1", "cell": {"a": 5.454, "b": 6.441, "c": 5.194}, "sites": [["Zn", "4a", 0.083, 0.12, 0], ["Ge", "4a", 0.083, 0.625, 0], ["N", "4a", 0.07, 0.615, 0.365], ["N", "4a", 0.095, 0.14, 0.385]]}}, "values": {"volume_Å3_per_atom": 11.17, "density_g_per_cm3": 6.17, "formation_energy_eV_per_atom": -0.379, "band_gap_eV": 4.4, "least_direct_gap_eV": 4.4, "magnetic_order": "none"}, "measured": ["Measured at an unlisted temperature: a = 5.454 Å, b = 6.441 Å and c = 5.194 Å (Wintenberger et al., Materials Research Bulletin 8, 1049, 1973; COD 1528213). The relaxed volume is 2.1% smaller. In the measured cell, the relaxed fractional coordinates put every atom within 0.06 Å of its measured place."], "notes_on_the_results": {"notes": ["Relaxed ZnGeN₂: space group Pna2_1, 16 atoms in the primitive cell, 11.17 Å³ per atom, 6.17 g/cm³", "Neighbours: Zn has 4 N (1 at 2.02 and 3 at 2.04 Å) [ZnN₄ tetrahedron, angles 107 to 115°]. Ge has 4 N (1 at 1.84 and 3 at 1.85 Å) [GeN₄ tetrahedron]. N1 has 2 Ge at 1.84 and 1.85 Å and 2 Zn at 2.02 and 2.04 Å. N2 has 2 Ge at 1.85 Å (116° apart) and 2 Zn at 2.04 Å. The shortest Zn–Ge distance is 3.11 Å, Ge–Ge 3.14 Å and Zn–Zn 3.15 Å.", "Formation energy: −0.379 eV per atom, from hcp Zn (space group P6_3/mmc), Ge (space group Fd-3m) and N₂ molecules.", "Magnetism: no moments.", "r²SCAN had relaxed the crystal to 11.35 Å³ per atom.", "Band gap (r²SCAN0): 4.40 eV, direct, at Γ. On this structure r²SCAN's gap is 2.45 eV, and direct."]}, "run_times": {"this_calculation": ["r²SCAN single point, 4 runs (16 atoms): from 6 s (36 k-points) to 20 s (200 k-points) on 4 vCPUs, summing to 54 s.", "r²SCAN relaxation (16 atoms, 54 k-points, 4 steps): 25 s on 4 vCPUs (Intel Xeon Platinum 8488C).", "r²SCAN0 relaxation (16 atoms, 36 k-points, 5 steps): 29 s on 16 vCPUs (AMD EPYC).", "r²SCAN single point with band energies (16 atoms, 54 k-points, bands at 93 k-points): 16 s on 16 vCPUs (Intel Xeon).", "r²SCAN single point with band energies (16 atoms, 54 k-points, bands at 4 k-points): 9 s on 4 vCPUs (AMD EPYC).", "r²SCAN0 single point (16 atoms, 54 k-points): 32 s on 16 vCPUs (Intel Xeon).", "Together these used 26 vCPU-minutes."]}}